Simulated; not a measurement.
{"formula": "Ti4BN2", "space_group": "Cmcm", "property": "dilute substitutional solute", "of": {"solute": "Si"}, "method": {"name": "r²SCAN supercell, relaxed in a fixed cell and corrected for its strain", "program": "dft", "known_error": "In pure non-magnetic metals, plain r²SCAN missed 22 measured heats of solution by 0.13 eV on average and up to 0.5, 32 changes of volume by 0.6 Å³ and up to 3.8, with transition metals' the worst, and 18 bindings with a vacancy by 0.07 eV and up to 0.2, and all three heats at saturation were 0.3 to 0.7 eV too high; no compound was checked."}, "notes": ["One atom of Si took the place of one of B or N or Ti in a supercell of 98 atoms that repeats every 9.9 Å, and the atoms were relaxed in the fixed cell. Each of five unlike sites was calculated.", "An element's sites are numbered in the order in which the structure lists them."], "structure": {"cell": {"a": 3.047, "b": 9.879, "c": 10.212}, "sites": [["Ti", "4a", 0, 0, 0], ["Ti", "4c", 0, 0.4421, 0.25], ["Ti", "8f", 0, 0.2697, 0.6158], ["B", "4c", 0, 0.1064, 0.25], ["N", "8f", 0, 0.3642, 0.0632]], "relaxed_in": "r²SCAN", "starting_structure": "a calculated one from the Alexandria database"}, "values": {"replaces": "B", "heat_of_solution_from_its_element_eV": -1.09, "chemical_potential_of_the_replaced_atom_for_that_heat_from_its_element_eV": -1.49, "heat_of_solution_at_saturation_eV": 0.63, "change_of_volume_Å3_per_solute_atom": 7.6}, "ground_state": {"method": "r²SCAN", "program": "dft", "energy_above_hull_meV_per_atom": 26, "magnetic_order": "none"}, "notes_on_the_results": {"notes": ["Its heat of solution on B is −1.09 eV, counted from Si (space group Fd-3m), so dissolving it gives off heat. By these energies the host lies above a mixture of other phases, and so can't grow in equilibrium. The conditions that those would set stand in for its growth, with a chemical potential, counted from the element at 0 K, of −1.49 eV for B. The heat would be 2.48 eV on N, 2.56 eV on Ti2, 2.90 eV on Ti3 and 4.58 eV on Ti1. At saturation the heat on B is 0.63 eV, with chemical potentials, counted from the elements at 0 K, of −1.71 eV for Si and −1.49 eV for B, in equilibrium with solid TiB₂ from the Materials Project, solid Ti₆N₅ from Alexandria, solid Ti₂N from the Materials Project and solid Ti₃SiN from Alexandria. That heat depends on how stable solid Ti₆N₅ and solid Ti₃SiN really are, for which only a predicted structure was used. The higher the heat at saturation, the less dissolves. The host lies 26 meV per atom above its competing phases of other formulas, and is taken as level with them for the chemical potentials, which is a convention: setting them by the host and some of those phases could move a heat by many times that much.", "With the Si on B, relaxing moves the nearest atoms: 6 Ti by 0.11 Å outwards on average. The Si stays on the site, and as nearest neighbours has 8 Ti at 2.38 to 2.74 Å. By the cell's stress and the host's bulk modulus, each atom of Si would swell the crystal by 7.6 Å³, or 69% of a mean atom's volume. For the fixed cell's strain, 0.03 eV has been taken off its energy there. For a large misfit, larger cells changed the heats by up to 0.2 eV in our three tests, and may change them by more. This state has no moments, and no run started with one on the solute.", "On N the Si would change the volume by +13.9 Å³, and has 6 Ti at 2.25 to 2.34 Å. On Ti2 it would change the volume by −3.7 Å³, and has 2 N at 2.03 Å and 2 B at 2.16 Å. On Ti3 it would change the volume by −2.0 Å³, and has 3 N at 1.86 to 2.46 Å and 2 B at 2.08 Å. On Ti1 it would change the volume by −3.6 Å³, and has 4 N at 1.97 Å.", "No site between the atoms was calculated. Each cell was relaxed again after the Si had been pushed 0.3 Å off its place, so that no symmetry could hold it. That gained no more than 0.02 eV. A lower form may still have been missed. Zero-point motion and the entropy of vibrations are left out."]}, "run_times": {"this_property": ["Choice of a supercell: 2 s on 16 vCPUs (AMD EPYC).", "r²SCAN single point (14 atoms, 1,008 k-points): 2.2 min on 4 vCPUs (Intel Xeon 6975P-C).", "r²SCAN single point, 11 runs: from 39 s (14 atoms, 1,008 k-points) to 5.5 min (98 atoms, 144 k-points) on 16 vCPUs, summing to 26 min.", "r²SCAN single point (14 atoms, 1,008 k-points): 4 s on one H100 GPU.", "r²SCAN relaxation in a fixed cell, 15 runs (98 atoms, 3×3×3 k-mesh): from 34 s to 4.6 min (both of those: 6 steps) on 16 vCPUs, summing to 30 min.", "Together these used 15 vCPU-hours and 4 s of an H100.", "Its runs, timed or not, include those on the perfect crystal, but not any shared ones behind its elements' energies and its competing phases."]}}